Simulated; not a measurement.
{"formula": "Sc2VO4(AsO4)", "space_group": "I-4m2", "property": "Seebeck coefficient against doping and temperature", "of": {"carriers": "holes"}, "method": {"name": "Boltzmann equation at a constant relaxation time, on r²SCAN's bands with spin–orbit coupling", "program": "The DFT code and BoltzTraP2 26.3.1", "known_error": "In our only tests with gaps over 1 eV in r²SCAN, on three oxides and TiCoSb, whose gaps reach 2.2 eV, it fell short of all 14 measured coefficients, typically by a third."}, "notes": ["BoltzTraP2 interpolated the bands from 81 k-points that symmetry leaves distinct, and misses further points near the edges by about 1 meV.", "Each mass is that of one parabolic band with as many holes and the same conductivity or Seebeck coefficient.", "The values without an axis are for grains of all orientations side by side.", "While one sign of carrier conducts, the coefficient depends on how the relaxation time changes with energy, and not on its length. The second set of values has scattering in proportion to the density of states, which in doped crystals missed measurements by more, nearly always falling short, and sometimes had the wrong sign.", "Doping only moves the Fermi level in the static crystal's bands, which is crude at 10²¹ per cm³. Phonon drag and polarons are left out, and whether the crystal can be so doped or so heated isn't calculated.", "The remaining notes are on the crystal's structure and ground state.", "In our tests on thirteen oxides of pentavalent V, the gap in r²SCAN was from 13% narrower than the measured one to 30% wider, and more often wider."], "caution": "Some of these results are doubtful; see the notes after them.", "structure": {"cell": {"a": 6.753, "c": 6.119}, "sites": [["Sc", "2a", 0, 0, 0], ["Sc", "2c", 0, 0.5, 0.25], ["V", "2b", 0, 0, 0.5], ["As", "2d", 0, 0.5, 0.75], ["O", "8i", 0.1915, 0, 0.6806], ["O", "8i", 0.3123, 0, 0.0687]], "relaxed_in": "r²SCAN", "starting_structure": "a calculated one, made by putting other elements into a structure from the Materials Project or the Crystallography Open Database and relaxing it with the learned potential PET-OMat"}, "values": {"net_doping_per_cm3": [1e+18, 1e+19, 1e+20, 1e+21], "seebeck_coefficient_microvolt_per_K": {"300 K": [678, 480, 284, 116], "600 K": [783, 585, 388, 205], "900 K": [846, 648, 451, 260]}, "seebeck_coefficient_with_scattering_by_density_of_states_microvolt_per_K": {"300 K": [628, 430, 236, 69], "600 K": [712, 514, 317, 132], "900 K": [771, 572, 375, 186]}, "seebeck_coefficient_by_axis_microvolt_per_K": {"a": {"300 K": [670, 472, 276, 109], "600 K": [771, 573, 376, 194], "900 K": [834, 636, 439, 248]}, "c": {"300 K": [713, 515, 318, 140], "600 K": [820, 622, 424, 236], "900 K": [876, 678, 480, 285]}}, "conductivity_over_relaxation_time_1e18_per_ohm_m_s": {"300 K": [0.0079, 0.079, 0.79, 7.6], "600 K": [0.0073, 0.073, 0.73, 7.0], "900 K": [0.0066, 0.066, 0.66, 6.4]}, "conductivity_over_relaxation_time_by_axis_1e18_per_ohm_m_s": {"a": {"300 K": [0.0097, 0.097, 0.96, 8.7], "600 K": [0.0083, 0.083, 0.82, 7.7], "900 K": [0.0071, 0.071, 0.7, 6.7]}, "c": {"300 K": [0.0043, 0.043, 0.45, 5.4], "600 K": [0.0053, 0.053, 0.54, 5.7], "900 K": [0.0057, 0.057, 0.57, 5.8]}}, "fermi_level_below_the_valence_band_top_eV": {"300 K": [-0.14, -0.08, -0.02, 0.08], "600 K": [-0.34, -0.22, -0.1, 0.04], "900 K": [-0.56, -0.39, -0.21, -0.01]}, "conductivity_mass_in_electron_masses": {"300 K": [3.6, 3.6, 3.6, 3.7], "600 K": [3.9, 3.9, 3.9, 4.0], "900 K": [4.3, 4.3, 4.3, 4.4]}, "seebeck_mass_in_electron_masses": {"300 K": [4.2, 4.2, 4.2, 4.3], "600 K": [4.7, 4.7, 4.7, 5.0], "900 K": [5.1, 5.1, 5.2, 5.3]}, "highest_power_factor_over_relaxation_time_1e10_W_per_m_K2_s": {"300 K": 10, "600 K": 30, "900 K": 43}, "doping_at_that_power_factor_per_cm3": {"300 K": 1e+21, "600 K": 1e+21, "900 K": 1e+21}, "seebeck_coefficient_at_that_power_factor_microvolt_per_K": {"300 K": 116, "600 K": 205, "900 K": 260}, "gap_of_these_bands_eV": 3.55}, "ground_state": {"method": "r²SCAN", "program": "dft", "energy_above_hull_meV_per_atom": 1, "magnetic_order": "none"}, "notes_on_the_results": {"notes": ["The bands have a gap of 3.55 eV, against a gap of 3.55 eV without spin–orbit coupling.", "Within 0.3 eV of their top, the valence bands have maxima at Γ (one valley) and at a point near k = (0.01, 0, 0.37) (2 valleys, shared by 2 bands, 0.20 eV lower). Here k is in the reciprocal axes of the conventional cell. Valleys with a barrier of under 15 meV between them count as one.", "The highest power factor is sought among the dopings of 10¹⁷ to 10²¹ per cm³ that give the coefficient the carriers' own sign, and leave the Fermi level within 0.5 eV of the gap. At 300, 600 and 900 K it is still rising at one of those limits."]}, "run_times": {"this_property": ["r²SCAN+SOC single point with band energies, 2 runs (12 atoms, 4×4×4 k-mesh): 17 s (bands at 36 k-points) and 17 s (bands at 65 k-points) on 16 vCPUs (Intel Xeon).", "BoltzTraP2, band interpolation and Boltzmann transport (12 atoms, 22 bands, 81 irreducible k-points): 14 s on 4 vCPUs (AMD EPYC).", "BoltzTraP2, band interpolation and search for valleys (12 atoms, 22 bands, 81 irreducible k-points): 3 s on 4 vCPUs (AMD EPYC).", "Together these used 10 vCPU-minutes."]}}